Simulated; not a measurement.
{"formula": "Fe2BP3O12", "space_group": "P6_3/m", "property": "magnetic ordering temperature, exchange couplings and magnons", "method": {"name": "r²SCAN+U (U = 2.5 eV on Fe) fit to collinear orders' energies, with a classical Monte Carlo", "program": "The DFT code and UppASD 6.0.2", "known_error": "On oxides and fluorides with a U it was mostly too low, and came within a quarter of the measured ordering temperature for 7 of 9 in our first test but only 1 of 11 in a second, where it gave 0.1 to 2 times the measured one, and it was far too high for a ferromagnetic iodide."}, "notes": ["These values belong to the calculated collinear order, which may well not be the real one, and another order would have others.", "The couplings are from the energies of collinear orders, with the relaxed crystal held. 11 runs were made, in cells of up to 72 atoms. The k-meshes have 18 to 27 points.", "The model leaves out anisotropy, which can hold a collinear order against a small gain.", "The Curie–Weiss temperature is much rougher than an ordering temperature, and can have the wrong sign where couplings compete.", "A coupling's neighbours are the number of such pairs that an atom of its first site has, on average.", "With the same couplings, quantum spins S would have mean-field and Curie–Weiss temperatures (S + 1)/S times as large as these classical ones.", "With a U the couplings and magnons may still be too strong. Classical spins order too low, which can hide that in the temperature.", "The remaining notes are on the crystal's structure and ground state.", "In our tests on oxides, the gap in r²SCAN with a U missed measured ones by 0.5 eV on average, and was about as often too wide as too narrow.", "r²SCAN+U can choose the wrong magnetic order, or give one to a crystal that really has none."], "caution": "Some of these results are doubtful; see the notes after them.", "values": {"neel_temperature_K": null, "mean_field_temperature_K": null, "curie_weiss_temperature_K": -40, "model_keeps_the_order": false, "magnon_bandwidth_meV": null, "mean_spins_with_what_they_induce_μB": {"Fe": 5.0}, "chief_couplings": [{"pair": "Fe–Fe", "distance_Å": 3.0, "neighbours": 1, "spins": "opposed", "J_meV": 2.35}, {"pair": "Fe–Fe", "distance_Å": 4.44, "neighbours": 1, "spins": "opposed", "J_meV": -4.78}, {"pair": "Fe–Fe", "distance_Å": 4.7, "neighbours": 3, "spins": "parallel", "J_meV": -0.1}, {"pair": "Fe–Fe", "distance_Å": 5.95, "neighbours": 6, "spins": "opposed", "J_meV": -1.27}]}, "structure": {"cell": {"a": 8.037, "c": 7.44}, "sites": [["Fe", "4f", "1/3", "2/3", 0.0485], ["B", "2a", 0, 0, 0.25], ["P", "6h", 0.3601, 0.0452, 0.25], ["O", "6h", 0.0577, 0.1903, 0.25], ["O", "6h", 0.1251, 0.5219, 0.25], ["O", "12i", 0.1629, 0.7298, 0.5798]], "relaxed_in": "r²SCAN+U (U = 2.5 eV on Fe)", "starting_structure": "a measured one from the Crystallography Open Database"}, "ground_state": {"method": "r²SCAN+U", "program": "dft", "energy_above_hull_meV_per_atom": 0, "magnetic_order": "antiferromagnetic"}, "notes_on_the_results": {"notes": ["They are fitted to E = −Σ J e·e over pairs of unit vectors, so a positive J favours parallel spins. There are 5 couplings, out to 7.4 Å, which take in those of longer bonds. Of the couplings, 1 is too small to tell from none, and taken as none. The fit misses the energies by 0.02 meV per spin, where those energies span 10 meV per spin.", "All of one atom's couplings add up to: Fe +9.74 meV. In such a sum each counts as positive where it favours this order. In the model, parallel spins lie 10 meV per spin above this order, with the structure held.", "Cooled in UppASD, the model ends in a spiral or canted state, 0.46 meV per spin below this order. That gain is 8.7% of the cooled state's energy. In that state the Fe–Fe pairs at 3.00 Å that are opposed in this order have a mean cosine of +0.36, and the Fe–Fe pairs at 5.95 Å that are opposed in this order have a mean cosine of −0.77.", "In a classical Monte Carlo (UppASD) the cooled state orders at 21 K, against 41 K in mean field. Since that state isn't the collinear order that was calculated, neither of its temperatures is given as a value."]}, "run_times": {"this_property": ["r²SCAN+U single point, 8 runs (spin-polarised): from 10 s (36 atoms, 3×3×3 k-mesh) to 27 s (72 atoms, 18 k-points) on 16 vCPUs, summing to 2.8 min.", "r²SCAN+U single point, 3 runs (36 atoms, 3×3×3 k-mesh, spin-polarised): 17 to 32 s each on 4 vCPUs (AMD EPYC), summing to 81 s.", "UppASD, classical Heisenberg Monte Carlo temperature scan with the model's ground state (4 spins and 22 couplings per cell, supercells of some thousands of spins): 32 s on 16 vCPUs (AMD EPYC).", "Together these used 59 vCPU-minutes."]}}